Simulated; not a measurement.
{"formula": "CaCo(SO4)2", "space_group": "C2/m", "property": "lattice thermal conductivity", "of": {"temperature_K": 300}, "method": {"name": "harmonic phonons by finite displacements in r²SCAN+U", "program": "The DFT code for the forces and phonopy 4.13 for the interpolation, with our own scripts for the force constants and sums"}, "notes": ["Its magnetic state has less symmetry than its space group, as has any distortion that comes with it, which can split modes, and where it makes two kinds of one named point, the softer is listed.", "Wavevectors q are in the reciprocal axes of the conventional cell.", "The remaining notes are on the crystal's structure and ground state.", "In our tests on oxides, the gap in r²SCAN with a U missed measured ones by 0.5 eV on average, and was about as often too wide as too narrow.", "r²SCAN+U can choose the wrong magnetic order, or give one to a crystal that really has none."], "caution": "Some of these results are doubtful; see the notes after them.", "values": {"conductivity_W_per_m_K": null}, "structure": {"cell": {"a": 8.007, "b": 5.241, "c": 7.084, "beta": 92.75}, "sites": [["Ca", "2a", 0, 0, 0], ["Co", "2c", 0, 0, 0.5], ["S", "4i", 0.3626, 0, 0.7297], ["O", "4i", 0.248, 0, 0.5631], ["O", "4i", 0.2797, 0, 0.9103], ["O", "8j", 0.0294, 0.2675, 0.2745]], "relaxed_in": "r²SCAN+U (U = 2.3 eV on Co)", "starting_structure": "a calculated one from the Alexandria database"}, "ground_state": {"method": "r²SCAN+U", "program": "dft", "energy_above_hull_meV_per_atom": 17, "magnetic_order": "antiferromagnetic"}, "notes_on_the_results": {"notes": ["Those differ slightly, which adds to the error of any difference between the runs, and can by itself fail a check.", "No conductivity was calculated, since the Boltzmann equation needs every phonon to be real.", "Harmonic force constants are symmetric, but those from this crystal's frozen waves depart from that by up to 0.34 eV/Å², where under 0.01 is usual. So the waves' forces are unsound, perhaps because the electrons didn't keep one state as the atoms moved, and they don't show whether the crystal would distort. None of the spectrum's numbers counts as a value.", "There are imaginary modes at 3 of the 8 wavevectors that were calculated. The lowest calculated mode is 92i cm⁻¹ at q = (0, 0, 1/2). It has 81% of its kinetic energy on O and 15% on S, and moves the atoms mostly along b. O moves furthest."], "on_the_method": {"known_error": "This calculation's forces are unsound, so the errors that the method had in our tests don't apply to it."}}, "run_times": {"this_property": ["r²SCAN+U single point, 162 runs (spin-polarised): from 16 s (24 atoms, 48 k-points) to 5.2 min (48 atoms, 24 k-points) on 16 vCPUs (AMD EPYC), summing to 5.8 h.", "r²SCAN+U single point, 16 runs (spin-polarised): from 91 s to 14 min (both of those: 48 atoms, 24 k-points) on 16 vCPUs (AMD EPYC), summing to 2.3 h.", "PBEsol+U single point, 3 runs (24 atoms, spin-polarised): from 10 s (45 k-points) to 23 s (160 k-points) on 16 vCPUs (AMD EPYC), summing to 44 s.", "PBEsol+U single point, 2 runs (24 atoms, 24 k-points, spin-polarised, light settings): 14 s each on 4 vCPUs (AMD EPYC).", "PBEsol+U search for the lowest filling of the orbitals, 2 runs (24 atoms, 12 k-points, spin-polarised, light settings): 9 to 41 s each on 4 vCPUs (AMD EPYC).", "PBEsol+U relaxation (24 atoms, 45 k-points, spin-polarised, 6 steps): 16 s on 16 vCPUs (AMD EPYC).", "PBEsol+U single point with band energies, 2 runs (24 atoms, 160 k-points, spin-polarised): 23 s (bands at 22 k-points) and 33 s (bands at 147 k-points) on 16 vCPUs (AMD EPYC).", "PBEsol+U DFPT permittivity and Born charges with their ground state (24 atoms, 45 k-points, further k-points of its own for the field's response, spin-polarised): 2.3 min on 16 vCPUs (AMD EPYC).", "phonopy, phonon spectrum and thermal properties from given force constants (12 atoms): 6 s on 4 vCPUs (AMD EPYC).", "phonopy, phonon density of states from given force constants (12 atoms): 3 s on 4 vCPUs (AMD EPYC).", "Together these used 131 vCPU-hours."]}}